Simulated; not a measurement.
{"formula": "La3Ni2Al7", "space_group": "R-3m", "property": "orbital make-up of the electronic states", "method": {"name": "r²SCAN, with Löwdin's projections of the states", "program": "our DFT code", "known_error": "In our tests on 61 crystals, our DFT code and VASP agreed within 0.05 eV on a centre and 1 point on a share nine times in ten, but another choice of orbitals often changes a share by 10 to 60% of itself, and typically moves a centre by 0.1 eV, or by 0.3 for an early metal's d and 0.7 for a metal's p."}, "notes": ["Our DFT code projects the states on free atoms' orbitals, made orthogonal by Löwdin's method, and our own script averages over energy, so counts and shares are approximate.", "A shell's centre is the mean energy of the middle 80% of its filled states, over all its element's atoms, and its marks are the means around their 10% and 90% points. Its count includes its share of the bonds, so a formally empty shell has one too.", "Energies are from the Fermi level, and states are counted down to −12 eV, or −17 for La 5d and Al 3p. A shell may have gaps between its marks, so its centre is a mean and needn't be a level. Weight in a distant band can pull a mark far out, and the centre too.", "Densities of states are of both spins, and are converged to about 5%, except beside narrow peaks and in dips. Those at the Fermi level are averaged over about 0.1 eV, so beside a steep edge they take in its tail.", "The rest of the states lies in shells that aren't named, such as most elements' outer s, or in no orbital, as between the atoms. Most metals' empty p shells aren't projected on, so their neighbours' counts and shares take in part of that weight.", "The d shell of La is wide enough to take in part of the neighbours' states, so its weight in the filled states and at the Fermi level can be too high.", "The f shell of La is empty in the free atom, so its count is mixed in from other states, and its weight in the filled states and at the Fermi level depends much on the projection."], "structure": {"cell": {"a": 5.588, "c": 26.017}, "sites": [["La", "3a", 0, 0, 0], ["La", "6c", 0, 0, 0.1456], ["Ni", "6c", 0, 0, 0.3359], ["Al", "3b", 0, 0, 0.5], ["Al", "18h", 0.1644, 0.8356, 0.2602]], "relaxed_in": "r²SCAN", "starting_structure": "a calculated one from the Alexandria database"}, "values": {"filled_shells": {"La 5d": {"electrons_per_atom": 2.4, "centre_eV": -2.03, "lower_mark_eV": -5.7, "upper_mark_eV": -0.3}, "La 4f": {"electrons_per_atom": 0.2, "centre_eV": -1.33, "lower_mark_eV": -3.9, "upper_mark_eV": -0.2}, "Ni 3d": {"electrons_per_atom": 8.9, "centre_eV": -1.83, "lower_mark_eV": -3.0, "upper_mark_eV": -0.8}, "Al 3p": {"electrons_per_atom": 2.2, "centre_eV": -2.89, "lower_mark_eV": -7.0, "upper_mark_eV": -0.6}}, "states_at_the_fermi_level_per_eV_per_atom": 0.49, "mean_states_per_eV_per_atom_in_ranges_from_the_fermi_level": {"−1.5 to 0 eV": 0.83, "−0.3 to 0 eV": 0.6, "0 to 0.3 eV": 0.45, "0 to 1.5 eV": 0.46}, "shares_at_the_fermi_level_percent": {"Al 3p": 36, "La 5d": 35, "Ni 3d": 15, "La 4f": 4, "the rest": 10}, "states_at_the_fermi_level_per_eV_per_atom_of_its_element": {"La 5d": 0.68, "La 4f": 0.079, "Ni 3d": 0.45, "Al 3p": 0.3}}, "ground_state": {"method": "r²SCAN", "program": "our DFT code", "energy_above_hull_meV_per_atom": 27, "magnetic_order": "none"}, "notes_on_the_results": {"notes": ["Within 1.5 eV of the Fermi level the density of states, per eV and atom and averaged over about 0.1 eV, is highest (1.35) at −1.05 eV. It stays above half of that from −1.38 to −0.63 eV. Within 1.5 eV of the Fermi level it is lowest (0.27) at +0.90 eV."]}, "run_times": {"this_property": ["Our DFT code, r²SCAN single point with density of states (12 atoms, 8×8×8 k-mesh, 14×14×14 k-mesh for the density of states): 28 s on 16 vCPUs (AMD EPYC)."]}}